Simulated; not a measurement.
{"material": "amorphous Si₆₀Bi₂₅Hf₁₅ oxide", "nominal_atomic_percent": {"Bi": 8.7, "Hf": 5.22, "O": 65.22, "Si": 20.87}, "how_its_cells_were_made": "The learned potential PET-MAD-S 1.6 cooled 6 melts of about 100 atoms (starting temperature 4000 to 4400 K) at 88 to 97 K/ps, with its pressure corrected to DFT's, to 45% of their starting temperature, and then to 300 K in a few ps. VASP, in r²SCAN+rVV10 without spin, then relaxed each glass's atoms and volume at 0 K. Springs kept the hot anions from pairing. So fast a quench leaves more disorder than a real glass has, and the composition may really crystallise or unmix.", "cell": "Number 3 of 6. One cell's values scatter about the glass's.", "atoms_in_the_cell": {"Bi": 8, "Hf": 6, "O": 66, "Si": 21}, "structure": {"method": "A learned potential's quench, last relaxed in r²SCAN+rVV10 by our DFT code.", "cubic_cell_side_angstrom": 11.436, "positions_angstrom": {"Bi": [[2.15, 0.63, 1.08], [0.12, 6.76, 9.06], [11.2, 4.88, 5.67], [2.74, 8.4, 11.39], [4.79, 1.92, 9.65], [5.03, 10.14, 5.94], [9.79, 1.07, 10.59], [1.32, 1.72, 7.59]], "Hf": [[10.13, 1.22, 2.65], [3.2, 6.98, 6.55], [11.09, 8.81, 3.86], [8.26, 10.87, 5.57], [3.14, 5.01, 9.18], [4.38, 3.6, 6.26]], "O": [[3.1, 6.64, 2.28], [2.14, 0.7, 4.19], [2.6, 2.95, 3.01], [4.61, 4.03, 10.47], [10.74, 10.74, 9.84], [5.89, 10.31, 0.25], [9.89, 9.03, 2.25], [10.12, 5.42, 7.54], [8.81, 6.63, 9.41], [1.75, 6.17, 7.81], [4.34, 2.08, 4.87], [8.81, 6.94, 3.21], [1.54, 10.48, 11.32], [1.36, 4.18, 9.68], [4.3, 11.08, 7.78], [1.37, 3.83, 0.89], [9.64, 9.37, 5.5], [3.14, 6.55, 10.3], [5.0, 7.88, 0.91], [6.96, 9.85, 6.61], [0.78, 7.62, 2.77], [0.0, 2.7, 2.96], [4.31, 1.07, 0.52], [8.76, 2.33, 1.72], [7.74, 4.7, 2.55], [1.89, 1.83, 10.65], [7.0, 8.14, 10.63], [10.79, 7.25, 5.23], [8.55, 7.32, 6.84], [1.09, 5.09, 3.2], [8.34, 0.35, 3.62], [5.04, 5.27, 1.3], [1.31, 9.62, 4.66], [3.67, 3.0, 8.16], [7.14, 5.85, 4.92], [8.93, 7.01, 0.55], [5.07, 7.53, 5.78], [3.58, 10.36, 1.65], [3.83, 9.43, 9.9], [6.68, 2.44, 3.28], [2.24, 6.74, 4.84], [9.1, 0.77, 6.61], [10.73, 1.58, 8.54], [10.89, 8.24, 7.7], [7.33, 5.14, 7.9], [5.86, 0.06, 2.52], [1.83, 10.76, 8.73], [6.21, 3.11, 6.69], [9.45, 4.67, 4.58], [6.39, 0.33, 5.07], [1.01, 8.57, 9.9], [6.9, 5.53, 10.88], [10.75, 0.5, 1.02], [10.83, 2.86, 10.92], [8.71, 3.06, 7.71], [7.34, 8.67, 1.76], [10.98, 2.74, 6.35], [11.04, 11.23, 3.9], [0.74, 0.18, 6.34], [6.52, 3.25, 0.72], [2.23, 3.04, 5.71], [4.6, 5.11, 4.93], [4.13, 5.43, 7.46], [3.18, 8.8, 7.36], [6.68, 2.8, 9.26], [5.53, 6.99, 3.28]], "Si": [[1.22, 3.64, 2.48], [6.74, 0.87, 3.58], [8.64, 6.06, 7.86], [5.78, 4.53, 0.07], [6.32, 8.78, 0.51], [5.61, 6.36, 4.78], [7.91, 6.79, 10.74], [0.97, 3.16, 10.87], [8.31, 5.52, 3.84], [4.68, 6.66, 1.98], [8.78, 7.92, 1.92], [7.45, 3.19, 2.06], [9.84, 2.04, 7.27], [1.84, 6.55, 3.3], [2.81, 2.17, 4.43], [7.19, 3.5, 7.9], [0.98, 11.18, 4.82], [4.91, 11.17, 1.24], [0.79, 10.2, 9.9], [3.29, 9.99, 8.49], [9.96, 8.03, 6.42]]}}, "density": {"method": "The volume that VASP's r²SCAN+rVV10 gave after the learned potential's quench.", "known_error": "It was 4% from the measured density (root mean square) in 45 oxide glasses and dense films.", "g_per_cm3": 4.87}, "thermal_conductivity": {"method": "Calculated by the harmonic theory of Allen and Feldman, in r²SCAN+rVV10 without spin, by our plane-wave PAW DFT code. That relaxed the cell's atoms again at its volume, to 0.003 eV/Å, and found its force constants by perturbation theory, at 500 eV and Γ. They were interpolated to 4×4×4 wavevectors, with the long-ranged forces of the Born charges. A mode's diffusivity sums its couplings to the others by the heat flux, and we gave that sum's delta function a Gaussian's standard deviation of 1.3 meV, which is four spacings of the lower half of the modes. The modes have Bose–Einstein statistics, and the structure is frozen at every temperature. Anharmonicity, the long free paths of sound waves, any electrons' heat and a film's interfaces are left out.", "known_error": "It usually reads low, and it failed its check on films. For about 55 bulk oxide glasses at room temperature, it gave a median 0.8 of the measured value, and 0.65 to 1.1 for eight in ten. About a quarter of those were measured as diffusivities, which we multiplied by our own heat capacities. For 19 oxide and nitride films the median was 0.8 too, but that range was 0.5 to 1.6, and it predicted the changes between one laboratory's films no better than assuming none. In–Zn and In–Ga–Zn oxides read 0.45 to 0.75, and no oxide of Hf or Zr could be checked. Other temperatures are nearly unchecked, and the cold values can be much lower still, as Si₃N₄'s was at 100 K.", "at_300_k_w_per_m_k": 0.509, "along_x_y_and_z_at_300_k_w_per_m_k": [0.484, 0.533, 0.509], "by_temperature_w_per_m_k": {"100 K": 0.29, "150 K": 0.374, "200 K": 0.433, "250 K": 0.476, "300 K": 0.509, "400 K": 0.554, "500 K": 0.583, "600 K": 0.602}}, "dielectric_response": {"method": "Perturbation theory in r²SCAN+rVV10 by our DFT code, on a shifted 2×2×2 mesh, with the ions' part from the harmonic modes at Γ. One soft mode can dominate that part in a cell.", "known_error": "These weren't themselves checked against measurements. In 356 oxide cells both constants were a median 2% above those of a method in VASP, whose static constant erred by about 25% against measured oxides. That one was 1.6 to 1.8 times too high for five of nine films with much La or Zr, and only 0.4 to 0.6 of the four highest measured constants, those of Nb₂O₅, SrTa₂O₆, LaLuO₃ and a bismuth borate.", "electronic_dielectric_constant": 3.01, "static_dielectric_constant": 9.48, "mean_born_charges_e": {"Bi": 3.75, "Hf": 4.39, "O": -1.93, "Si": 3.37}}, "run_times": ["r²SCAN+rVV10 relaxation, perturbation theory with a field and Allen–Feldman sums in our DFT code (101 atoms): 558 s on 16 vCPUs (AMD EPYC)."]}